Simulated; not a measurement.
{"formula": "ZrSe2", "space_group": "P-3m1", "property": "an insulator's gap by self-consistent GW, with excitons in the screening", "method": {"name": "QSGW with the vertex, starting from the crystal as relaxed in r²SCAN+rVV10", "program": "VASP 6.6.1; our DFT code", "as_run": ["QSGW with the vertex, by VASP on top of our DFT code's G₀W₀, on the structure that r²SCAN+rVV10 relaxed in our DFT code, without spin–orbit coupling or phonons. Starting from HSE06, the levels and orbitals are iterated in both G and the screening, first plainly and then with the attraction between electrons and holes in the screening."], "by_quantity": ["band gap, least direct gap: QSGW with the vertex"], "in_general": "Quasiparticle self-consistent GW, with a vertex that adds the attraction between electrons and holes to its screening, and so removes most of plain QSGW's excess. A like method missed measured gaps by 0.3 eV on average over 101 crystals (Großmann and colleagues, 2025). Spin–orbit coupling and phonons, which both narrow gaps, are left out. Our DFT code calculates the first step and VASP the further cycles. Our own scripts extrapolate the first step in plane waves and k-points, add the cycles' change, corrected for their coarse mesh, and interpolate onto denser bands."}, "notes": ["QSGW with the vertex, by VASP on top of our DFT code's G₀W₀, on the structure that r²SCAN+rVV10 relaxed in our DFT code, without spin–orbit coupling or phonons. Starting from HSE06, the levels and orbitals are iterated in both G and the screening, first plainly and then with the attraction between electrons and holes in the screening.", "The attraction between electrons and holes makes the electrons screen more strongly, and that is what narrows the gap."], "structure": {"cell": {"a": 3.788, "c": 6.183}, "sites": [["Zr", "1a", 0, 0, 0], ["Se", "2d", "1/3", "2/3", 0.2537]], "relaxed_in": "r²SCAN+rVV10", "starting_structure": "a calculated one from the Materials Project"}, "values": {"band_gap_by_QSGW_with_the_vertex_in_eV": 1.28, "least_direct_gap_by_QSGW_with_the_vertex_in_eV": 2.08}, "notes_on_the_results": {"notes": ["Band gap by QSGW with the vertex: 1.28 eV, indirect, from Γ to L. The least direct gap is 2.08 eV, at Γ.", "Between the two edge states HSE06 gives a gap of 0.96 eV, one step of GW from it gives 1.38, QSGW gives 1.44 and QSGW with the vertex gives 1.28."], "on_the_method": {"caveats": ["The vertex's step is from 32 k-points, with 8 filled bands and 39 empty ones. The numerical error is about ±0.11 eV, its largest part from the first step's extrapolations."], "uncertainty_of_the_calculation": {"band gap": "0.11 eV"}}}, "run_times": {"this_calculation": ["Our DFT code, G₀W₀@HSE06 quasiparticle energies with their ground state (3 atoms, 100 k-points, 196 bands, 100 eV screening cutoff): 1.8 min on 4 vCPUs (AMD EPYC).", "Our DFT code, G₀W₀@HSE06 quasiparticle energies with their ground state (3 atoms, 192 k-points, 196 bands, 100 eV screening cutoff): 2.1 min on 16 vCPUs (AMD EPYC).", "Our DFT code, G₀W₀@r²SCAN quasiparticle energies with their ground state, 4 runs (3 atoms, 2×2×2 k-mesh): from 3 s (196 bands, 100 eV screening cutoff) to 3.5 min (1,418 bands, 400 eV screening cutoff) on 4 vCPUs (AMD EPYC), summing to 4.4 min.", "Our DFT code, r²SCAN+rVV10 single point with band energies (3 atoms, 320 k-points, bands at 37 k-points): 3 s on 4 vCPUs (AMD EPYC)."]}}